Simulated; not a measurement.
{"fragment": "CH3C(O)2CHC(O)O", "formula": "C4H4O4", "face": "Rh(100)", "about": "Part of a network of reactions for the thermal atomic layer deposition of Rh on itself. The slab was cut from the crystal at rev-vdW-DF2's lattice (a = 3.811 Å), and is 7.6 Å thick, with its lowest 60% of atoms held. In rev-vdW-DF2 its surface energy is 14% above that of the lowest face that was tried, (111). In rev-vdW-DF2's tests of this slab with Cl, CO and an adatom, a finer k-mesh than the energies' moved an energy of adsorption by up to 0.01 eV (0.6%), a wider cell (where the site was the same) by 0.007 eV (0.4%), and more held layers by 0.02 eV (1.1%), where the percentages are of those energies' mean size.", "method": "Plane-wave PAW DFT. rev-vdW-DF2 made the structures and vibrations, from starts that learned potentials proposed, and r²SCAN+rVV10, optB88-vdW and RPBE are single points on those structures. optB88-vdW is close kin to rev-vdW-DF2, so their agreement shows little, and RPBE has no dispersion, so it binds large fragments too weakly. A star marks what is adsorbed. Each fragment is alone in its cell on a clean face, where a film that grows is crowded and rough. Energies are electronic, with no zero-point energy unless they say so. The slab is Rh80, with its lowest 48 atoms held, in a cell of 1.16 nm² by 25 Å, with a dipole correction. Its k-mesh is 2×2 shifted for structures and 3×3 for energies, which are extrapolated from a Gaussian smearing of 0.2 eV. Each energy had a search for lower electronic states. rev-vdW-DF2's also tested for a magnet, and the other methods have spin only where it found one. Free molecules and solids were relaxed in rev-vdW-DF2 too, in cells and meshes of their own, and each method has one cutoff for them and the slab. Atoms count as bonded within 1.22 times the sum of their covalent radii plus 0.1 Å, and hollows of different stacking aren't told apart. Wavenumbers are with the slab held still, so by the reduced mass the stretch of a bond to one of its atoms is too low, by up to about half where that atom is much the lighter.", "search": "The learned potential PET-MAD relaxed 112 starts, which were made by docking it at random sites. It then tried 96 changes to the lowest. Another learned potential relaxed 144 more starts. DFT relaxed 3 of the proposed structures.", "known_errors": ["Against 9 binding energies of H, O and small molecules on Ru, Rh and Ir, derived from measurements, the mean absolute error was 0.33 eV (29% of the mean size) in rev-vdW-DF2, 0.49 (43%) in r²SCAN+rVV10, 0.33 (29%) in optB88-vdW and 0.29 (25%) in RPBE. In rev-vdW-DF2, all of them were too strong. RPBE's error is mostly that of NH₃ and two alkanes, which it binds too weakly or not at all. In rev-vdW-DF2, 7 differences between them of over 0.2 eV (0.61 on average) were 25% off, and 100% had the right sign. So rev-vdW-DF2 missed our pass mark (0.2 eV and 25%, with differences under 50% off and 85% right in sign). Trends between faces are barely tested. No measured case had a halogen, a precursor or a large ligand, or was on Mo or a compound.", "A random 75 early fragments were searched again, about three times as hard and from another seed. In rev-vdW-DF2 that found a state over 0.1 eV lower (3% of a mean formation energy) in 6 of them, by at most 0.8 eV. The larger ones among them had had about 50 to 65 starts on PET-MAD, where later ones have 112."], "first_starts_that_became_something_else_on_PET-MAD": {"CH3C(O)CHC(O)O* + O*": 28, "CH3C(O)OCHC(O)O*": 6, "cyclo[C(CH3)(O)CH(C(O)2)O]*": 6, "CH3C(O)CH(O)C(O)O*": 2, "others": 3}, "formation_energy_eV": {"reaction": "4 CH4(g) + 4 H2O(g) → CH3C(O)2CHC(O)O* + 10 H2(g)", "rev-vdW-DF2": 4.49, "r²SCAN+rVV10": 4.69, "optB88-vdW": 4.27, "RPBE": 7.33, "range": "3.06 eV, 59% of their mean size (0.42 eV without RPBE)", "signs": "agree"}, "in_rev-vdW-DF2": {"bonded": "O to 1 Rh (×2); O to 2 Rh (×2); C to 1 Rh", "bonds_to_the_slab_Å": {"O6–Rh(s)": [1.98], "O7–Rh(s)": [2.06, 2.06], "C8–Rh(s)": [2.1], "O11–Rh(s)": [2.15, 2.15], "O12–Rh(s)": [2.1]}, "own_bonds_Å": {"C1–C5": 1.53, "C5–O6": 1.39, "C5–O7": 1.47, "C5–C8": 1.54, "C8–C10": 1.46, "C10–O11": 1.34, "C10–O12": 1.29}, "bader_charge_e": -1.56, "bader_charges_e": {"C1": 0.03, "C5": 0.94, "O6": -0.94, "O7": -0.89, "C8": -0.1, "C10": 1.32, "O11": -1.02, "O12": -1.06}, "work_function_eV": {"clean": 5.37, "with_it": 5.23}, "d_band_centre_of_the_bonded_atoms_when_clean_eV": -1.69, "largest_move_of_a_slab_atom_Å": 0.14, "wavenumbers_cm-1": "119 135 158 198 221 229 276 302 319 334 382 416 493 518 576 615 644 665 687 819 875 899 925 1031 1080 1115 1188 1223 1339 1348 1420 1428 2960 3018 3038 3042", "poses_and_their_eV_above_it_on_the_structures_mesh": [["O to 1 Rh (×2); O to 2 Rh (×2); C to 1 Rh", 0.0], ["O to 2 Rh (×3); C to 1 Rh (×2); O to 1 Rh", 0.13], ["O to 1 Rh (×2); O to 2 Rh (×2); C to 1 Rh (×2)", 0.37]], "structure_Å": "C1 0.00 0.00 3.83; H2 0.65 -0.84 4.11; H3 0.54 0.94 3.98; H4 -0.90 -0.01 4.45; C5 -0.39 -0.12 2.35; O6 -1.19 0.96 2.01; O7 0.87 -0.06 1.60; C8 -1.16 -1.41 2.05; H9 -2.13 -1.42 2.57; C10 -0.58 -2.75 1.95; O11 0.72 -2.89 1.66; O12 -1.30 -3.81 2.11; Rh(s) -1.63 1.20 0.09; Rh(s) 1.16 -1.47 0.12; Rh(s) 1.13 1.28 0.07; Rh(s) -1.64 -1.48 0.01; Rh(s) 1.14 -4.26 0.06; Rh(s) -1.66 -4.22 0.08"}, "run_times": ["a search for a fragment's poses with the learned potential PET-MAD (92 atoms): 1,201 s on 16 vCPUs (Intel Xeon).", "relaxations with a learned potential, and not DFT (92 atoms): 17 s on one shared H100.", "rev-vdW-DF2 relaxation of a slab, 4 runs (80 to 92 atoms): 67 to 203 s each on 16 vCPUs (AMD EPYC, Intel Xeon).", "rev-vdW-DF2 single point on a slab, with a search for lower electronic states, 3 runs (80 to 92 atoms): 36 to 594 s each on 16 vCPUs (AMD EPYC).", "r²SCAN+rVV10 single point on a slab, with a search for lower electronic states, 2 runs (80 to 92 atoms): 157 to 261 s each on 16 vCPUs (AMD EPYC).", "optB88-vdW single point on a slab, with a search for lower electronic states, 2 runs (80 to 92 atoms): 129 to 258 s each on 16 vCPUs (Intel Xeon).", "RPBE single point on a slab, with a search for lower electronic states, 2 runs (80 to 92 atoms): 110 to 153 s each on 16 vCPUs (Intel Xeon).", "rev-vdW-DF2 force constants of an adsorbate by finite differences in the DFT code, 2 runs (92 atoms): 1,138 to 1,624 s each on 16 vCPUs (AMD EPYC, Intel Xeon)."]}